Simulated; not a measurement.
{"material": "In₀.₆₂₅Al₀.₃₇₅P/Ge₀.₉₃₇₅Sn₀.₀₆₂₅ on Ge(110)", "family": "junctions between semiconductors of different families", "design": {"substrate": "Ge", "face": "110", "first": "In0.625Al0.375P", "second": "Ge0.9375Sn0.0625"}, "junction": "In₀.₆₂₅Al₀.₃₇₅P/Ge₀.₉₃₇₅Sn₀.₀₆₂₅ on Ge(110)", "substrate": "Ge", "face": "110", "method": "VASP. Each layer is strained to the substrate's lattice and relaxed in r²SCAN+rVV10. Its band edges are HSE06's, plus the shift that spin–orbit coupling gives the valence edge in r²SCAN. A superlattice of the two, relaxed in r²SCAN, lines them up. An alloy's conduction edge is the centre of its lowest unfolded valley. Its valence edge comes from the centre of its cell's three top levels, split again by the standard three-band formula, with its parents' calculated splitting under this strain and the cell's own strength of spin–orbit coupling.", "check_against_measurements": {"summary": "Against 14 measured junctions between families, the barrier for holes missed by 0.38 eV on average and by up to 0.75. Ten have germanium or its tin alloy as one side, six of them from one laboratory, and all ten steps came out too large in size. Only two join a III–V to a II–VI, and both came out about 0.2 eV too small. The other two, with silicon and copper chloride, came out 0.6 eV too small, and silicon-rich layers were left out of these rules after that was seen. Ten were measured on (001), where the offset depends on the interface's make-up, and all were calculated on (110). Barriers for electrons missed by 0.34 on average, their changes were no better than predicting none, and the gaps weren't scored.", "properties": {"barrier for holes": {"bar": "missed, with values 0.38 eV off on average against a bar of 0.34, though its error in a change is 0.17 where predicting no change has 0.49", "least_change_taken_as_resolved": "0.65 eV"}}, "failed": {"barrier for electrons": "an error in a change of 0.34 eV, against a bar of 0.17 and 0.33 for predicting no change"}}, "limits": "The atoms are at rest and the interfaces abrupt. Each layer is taken as coherent and uniform, whether or not it could be grown so. This method's gaps are mostly too small, by up to about 0.3 eV in cubic III–V compounds, 0.5 in cubic II–VI ones and 0.9 in ZnO, so it can close a narrow gap that is really open. Real interfaces between families mix and dope each other, which is left out. Against the centre of the top levels in cells of 256 atoms, in r²SCAN without spin–orbit coupling, an alloy's valence edge was mostly within 0.04 eV, but up to 0.12 too low in alloys of very unlike anions, whose highest, partly localised level lay up to 0.18 above it. The small cell also mixes the valleys, so the conduction edge can lie 0.3 eV above the cell's lowest level, and is then uncertain by about 0.1.", "definition": "A barrier is the step in energy that a carrier meets in passing from the first layer into the second, as the mean of the superlattice's two interfaces. For electrons it is the second layer's conduction edge less the first's, and for holes the first layer's valence edge less the second's.", "barriers_eV": {"HSE06": {"electrons": -0.294, "holes": -1.209}, "HSE06 with spin–orbit coupling": {"electrons": -0.294, "holes": -1.299}}, "alignment_as_calculated": "of type I, with both carriers in the second layer, though its smaller barrier is near enough to zero for the method's error to change the type", "first_layer": {"material": "In0.625Al0.375P", "cell": "one special quasirandom structure of 32 atoms", "unstrained_a_by_Vegards_law_A": 5.727, "mean_strain_in_plane_percent": -1.34, "strain_along_growth_axis_percent": 0.77, "mean_tensile_stress_in_plane_GPa": -1.9, "mean_bond_lengths_A": {"Al–P": 2.374, "In–P": 2.523}, "band_gap_eV": {"HSE06": 2.089, "HSE06 with spin–orbit coupling": 2.075}, "HSE06_valleys_above_conduction_edge_eV": {"X": [0.15, 0.15, 0.0], "Δ": [0.26, 0.26, 0.09], "Γ": [0.23], "L": [0.63, 0.62, 0.42, 0.42]}, "splitting_of_top_two_valence_bands_from_its_parents_under_this_strain_eV": 0.058, "small_cells_own_highest_level_above_the_valence_edge_eV": 0.038, "structure_before_relaxing": {"cell_A": [[7.99, 0.0, 0.0], [0.0, 11.3, 0.0], [0.0, 0.0, 8.165]], "symbols": ["In", "P", "In", "P", "In", "P", "In", "P", "In", "P", "In", "P", "Al", "P", "Al", "P", "In", "P", "In", "P", "Al", "P", "In", "P", "Al", "P", "In", "P", "Al", "P", "Al", "P"], "positions_A": [[0.0, 0.0, 1.021], [0.0, 1.412, 3.062], [1.998, 2.825, 3.062], [1.998, 4.238, 1.021], [0.0, 0.0, 5.103], [0.0, 1.412, 7.145], [1.998, 2.825, 7.145], [1.998, 4.238, 5.103], [0.0, 5.65, 1.021], [0.0, 7.062, 3.062], [1.998, 8.475, 3.062], [1.998, 9.888, 1.021], [0.0, 5.65, 5.103], [0.0, 7.062, 7.145], [1.998, 8.475, 7.145], [1.998, 9.888, 5.103], [3.995, 0.0, 1.021], [3.995, 1.412, 3.062], [5.993, 2.825, 3.062], [5.993, 4.238, 1.021], [3.995, 0.0, 5.103], [3.995, 1.412, 7.145], [5.993, 2.825, 7.145], [5.993, 4.238, 5.103], [3.995, 5.65, 1.021], [3.995, 7.062, 3.062], [5.993, 8.475, 3.062], [5.993, 9.888, 1.021], [3.995, 5.65, 5.103], [3.995, 7.062, 7.145], [5.993, 8.475, 7.145], [5.993, 9.888, 5.103]]}, "structure_after_relaxing": {"cell_A": [[7.99, 0.0, 0.0], [0.0, 11.3, 0.0], [0.0, 0.0, 8.162]], "symbols": ["In", "P", "In", "P", "In", "P", "In", "P", "In", "P", "In", "P", "Al", "P", "Al", "P", "In", "P", "In", "P", "Al", "P", "In", "P", "Al", "P", "In", "P", "Al", "P", "Al", "P"], "positions_A": [[0.0, -0.046, 0.989], [-0.0, 1.399, 3.061], [2.034, 2.884, 3.1], [2.106, 4.321, 1.015], [-0.0, -0.045, 5.134], [0.0, 1.457, 7.144], [2.036, 2.899, 7.107], [1.998, 4.436, 5.112], [-0.0, 5.721, 0.977], [0.0, 6.992, 3.166], [2.036, 8.441, 3.097], [1.998, 9.73, 0.919], [0.0, 5.718, 5.131], [0.0, 7.163, 7.021], [2.031, 8.427, 7.109], [2.107, 9.848, 5.208], [3.995, -0.043, 0.988], [3.995, 1.284, 3.171], [5.956, 2.884, 3.1], [5.884, 4.321, 1.015], [3.995, -0.048, 5.133], [3.995, 1.339, 7.028], [5.955, 2.899, 7.107], [5.992, 4.436, 5.112], [3.995, 5.705, 0.988], [3.995, 6.875, 3.058], [5.954, 8.441, 3.097], [5.992, 9.73, 0.919], [3.995, 5.712, 5.127], [3.995, 7.048, 7.137], [5.96, 8.427, 7.109], [5.883, 9.848, 5.208]]}}, "second_layer": {"material": "Ge0.9375Sn0.0625", "cell": "one special quasirandom structure of 32 atoms", "unstrained_a_by_Vegards_law_A": 5.705, "mean_strain_in_plane_percent": -0.96, "strain_along_growth_axis_percent": 0.59, "mean_tensile_stress_in_plane_GPa": -1.8, "mean_bond_lengths_A": {"Ge–Ge": 2.445, "Ge–Sn": 2.568}, "band_gap_eV": {"HSE06": 0.585, "HSE06 with spin–orbit coupling": 0.482}, "HSE06_valleys_above_conduction_edge_eV": {"L": [0.16, 0.18, 0.0, 0.01], "Γ": [0.06], "Δ": [0.37, 0.37, 0.25], "X": [0.48, 0.53, 0.34]}, "splitting_of_top_two_valence_bands_from_its_parents_under_this_strain_eV": 0.075, "small_cells_own_highest_level_above_the_valence_edge_eV": 0.0, "structure_before_relaxing": {"cell_A": [[7.99, 0.0, 0.0], [0.0, 11.3, 0.0], [0.0, 0.0, 8.115]], "symbols": ["Ge", "Ge", "Ge", "Ge", "Ge", "Ge", "Ge", "Ge", "Ge", "Ge", "Ge", "Ge", "Ge", "Sn", "Ge", "Ge", "Ge", "Ge", "Ge", "Ge", "Ge", "Ge", "Ge", "Ge", "Ge", "Ge", "Ge", "Ge", "Ge", "Ge", "Ge", "Sn"], "positions_A": [[0.0, 0.0, 1.014], [0.0, 1.412, 3.043], [1.998, 2.825, 3.043], [1.998, 4.238, 1.014], [0.0, 0.0, 5.072], [0.0, 1.412, 7.101], [1.998, 2.825, 7.101], [1.998, 4.238, 5.072], [0.0, 5.65, 1.014], [0.0, 7.062, 3.043], [1.998, 8.475, 3.043], [1.998, 9.888, 1.014], [0.0, 5.65, 5.072], [0.0, 7.062, 7.101], [1.998, 8.475, 7.101], [1.998, 9.888, 5.072], [3.995, 0.0, 1.014], [3.995, 1.412, 3.043], [5.993, 2.825, 3.043], [5.993, 4.238, 1.014], [3.995, 0.0, 5.072], [3.995, 1.412, 7.101], [5.993, 2.825, 7.101], [5.993, 4.238, 5.072], [3.995, 5.65, 1.014], [3.995, 7.062, 3.043], [5.993, 8.475, 3.043], [5.993, 9.888, 1.014], [3.995, 5.65, 5.072], [3.995, 7.062, 7.101], [5.993, 8.475, 7.101], [5.993, 9.888, 5.072]]}, "structure_after_relaxing": {"cell_A": [[7.99, 0.0, 0.0], [0.0, 11.3, 0.0], [0.0, 0.0, 8.116]], "symbols": ["Ge", "Ge", "Ge", "Ge", "Ge", "Ge", "Ge", "Ge", "Ge", "Ge", "Ge", "Ge", "Ge", "Sn", "Ge", "Ge", "Ge", "Ge", "Ge", "Ge", "Ge", "Ge", "Ge", "Ge", "Ge", "Ge", "Ge", "Ge", "Ge", "Ge", "Ge", "Sn"], "positions_A": [[0.003, 0.005, 1.016], [0.017, 1.429, 3.03], [2.015, 2.831, 3.028], [2.011, 4.206, 1.03], [0.086, 0.081, 5.074], [0.017, 1.43, 7.116], [1.997, 2.853, 7.116], [2.012, 4.211, 5.055], [0.013, 5.556, 1.098], [0.019, 7.027, 3.023], [2.002, 8.481, 3.04], [2.014, 9.906, 1.027], [-0.002, 5.581, 4.983], [0.014, 7.033, 7.113], [2.08, 8.563, 7.098], [2.018, 9.915, 5.055], [3.994, 0.028, 1.034], [3.98, 1.429, 3.031], [5.977, 2.808, 3.043], [5.975, 4.207, 1.03], [3.916, 0.106, 5.06], [3.98, 1.433, 7.118], [5.994, 2.831, 7.1], [5.976, 4.209, 5.055], [3.975, 5.634, 1.015], [3.981, 7.033, 3.026], [5.995, 8.399, 2.957], [5.977, 9.901, 1.037], [3.994, 5.658, 5.071], [3.972, 7.04, 7.118], [5.901, 8.482, 7.197], [5.981, 9.896, 5.058]]}}, "superlattice_before_relaxing": {"cell_A": [[7.99, 0.0, 0.0], [0.0, 11.3, 0.0], [0.0, 0.0, 32.555]], "symbols": ["In", "P", "In", "P", "In", "P", "In", "P", "In", "P", "In", "P", "Al", "P", "Al", "P", "In", "P", "In", "P", "Al", "P", "In", "P", "Al", "P", "In", "P", "Al", "P", "Al", "P", "In", "P", "In", "P", "In", "P", "In", "P", "In", "P", "In", "P", "Al", "P", "Al", "P", "In", "P", "In", "P", "Al", "P", "In", "P", "Al", "P", "In", "P", "Al", "P", "Al", "P", "Ge", "Ge", "Ge", "Ge", "Ge", "Ge", "Ge", "Ge", "Ge", "Ge", "Ge", "Ge", "Ge", "Sn", "Ge", "Ge", "Ge", "Ge", "Ge", "Ge", "Ge", "Ge", "Ge", "Ge", "Ge", "Ge", "Ge", "Ge", "Ge", "Ge", "Ge", "Sn", "Ge", "Ge", "Ge", "Ge", "Ge", "Ge", "Ge", "Ge", "Ge", "Ge", "Ge", "Ge", "Ge", "Sn", "Ge", "Ge", "Ge", "Ge", "Ge", "Ge", "Ge", "Ge", "Ge", "Ge", "Ge", "Ge", "Ge", "Ge", "Ge", "Ge", "Ge", "Sn"], "positions_A": [[0.0, 11.254, 0.989], [0.0, 1.399, 3.061], [2.034, 2.884, 3.1], [2.106, 4.321, 1.015], [0.0, 11.255, 5.134], [0.0, 1.457, 7.144], [2.036, 2.899, 7.107], [1.998, 4.436, 5.112], [7.99, 5.721, 0.977], [0.0, 6.992, 3.166], [2.036, 8.441, 3.097], [1.998, 9.73, 0.919], [0.0, 5.718, 5.131], [0.0, 7.163, 7.021], [2.031, 8.427, 7.109], [2.107, 9.848, 5.208], [3.995, 11.257, 0.988], [3.995, 1.284, 3.171], [5.956, 2.884, 3.1], [5.884, 4.321, 1.015], [3.995, 11.252, 5.133], [3.995, 1.339, 7.028], [5.955, 2.899, 7.107], [5.992, 4.436, 5.112], [3.995, 5.705, 0.988], [3.995, 6.875, 3.058], [5.954, 8.441, 3.097], [5.992, 9.73, 0.919], [3.995, 5.712, 5.127], [3.995, 7.048, 7.137], [5.96, 8.427, 7.109], [5.883, 9.848, 5.208], [0.0, 11.254, 9.151], [0.0, 1.399, 11.222], [2.034, 2.884, 11.261], [2.106, 4.321, 9.176], [0.0, 11.255, 13.296], [0.0, 1.457, 15.305], [2.036, 2.899, 15.268], [1.998, 4.436, 13.273], [7.99, 5.721, 9.139], [0.0, 6.992, 11.328], [2.036, 8.441, 11.259], [1.998, 9.73, 9.081], [0.0, 5.718, 13.292], [0.0, 7.163, 15.183], [2.031, 8.427, 15.27], [2.107, 9.848, 13.37], [3.995, 11.257, 9.15], [3.995, 1.284, 11.333], [5.956, 2.884, 11.261], [5.884, 4.321, 9.176], [3.995, 11.252, 13.295], [3.995, 1.339, 15.189], [5.955, 2.899, 15.268], [5.992, 4.436, 13.273], [3.995, 5.705, 9.15], [3.995, 6.875, 11.219], [5.954, 8.441, 11.259], [5.992, 9.73, 9.081], [3.995, 5.712, 13.289], [3.995, 7.048, 15.299], [5.96, 8.427, 15.27], [5.883, 9.848, 13.37], [0.003, 0.005, 17.339], [0.017, 1.429, 19.353], [2.015, 2.831, 19.351], [2.011, 4.206, 17.353], [0.086, 0.081, 21.397], [0.017, 1.43, 23.439], [1.997, 2.853, 23.44], [2.012, 4.211, 21.378], [0.013, 5.556, 17.421], [0.019, 7.027, 19.346], [2.002, 8.481, 19.363], [2.014, 9.906, 17.351], [7.989, 5.581, 21.306], [0.014, 7.033, 23.437], [2.08, 8.563, 23.421], [2.018, 9.915, 21.378], [3.994, 0.028, 17.357], [3.98, 1.429, 19.354], [5.977, 2.808, 19.367], [5.975, 4.207, 17.353], [3.916, 0.106, 21.384], [3.98, 1.433, 23.441], [5.994, 2.831, 23.423], [5.976, 4.209, 21.378], [3.975, 5.634, 17.338], [3.981, 7.033, 19.349], [5.995, 8.399, 19.28], [5.977, 9.901, 17.36], [3.994, 5.658, 21.394], [3.972, 7.04, 23.441], [5.901, 8.482, 23.521], [5.981, 9.896, 21.382], [0.003, 0.005, 25.455], [0.017, 1.429, 27.469], [2.015, 2.831, 27.467], [2.011, 4.206, 25.469], [0.086, 0.081, 29.513], [0.017, 1.43, 31.555], [1.997, 2.853, 31.555], [2.012, 4.211, 29.494], [0.013, 5.556, 25.537], [0.019, 7.027, 27.462], [2.002, 8.481, 27.479], [2.014, 9.906, 25.466], [7.989, 5.581, 29.422], [0.014, 7.033, 31.552], [2.08, 8.563, 31.537], [2.018, 9.915, 29.494], [3.994, 0.028, 25.473], [3.98, 1.429, 27.47], [5.977, 2.808, 27.482], [5.975, 4.207, 25.469], [3.916, 0.106, 29.499], [3.98, 1.433, 31.557], [5.994, 2.831, 31.539], [5.976, 4.209, 29.494], [3.975, 5.634, 25.454], [3.981, 7.033, 27.465], [5.995, 8.399, 27.396], [5.977, 9.901, 25.476], [3.994, 5.658, 29.51], [3.972, 7.04, 31.557], [5.901, 8.482, 31.636], [5.981, 9.896, 29.498]]}, "superlattice_after_relaxing": {"cell_A": [[7.99, 0.0, 0.0], [0.0, 11.3, 0.0], [0.0, 0.0, 32.555]], "symbols": ["In", "P", "In", "P", "In", "P", "In", "P", "In", "P", "In", "P", "Al", "P", "Al", "P", "In", "P", "In", "P", "Al", "P", "In", "P", "Al", "P", "In", "P", "Al", "P", "Al", "P", "In", "P", "In", "P", "In", "P", "In", "P", "In", "P", "In", "P", "Al", "P", "Al", "P", "In", "P", "In", "P", "Al", "P", "In", "P", "Al", "P", "In", "P", "Al", "P", "Al", "P", "Ge", "Ge", "Ge", "Ge", "Ge", "Ge", "Ge", "Ge", "Ge", "Ge", "Ge", "Ge", "Ge", "Sn", "Ge", "Ge", "Ge", "Ge", "Ge", "Ge", "Ge", "Ge", "Ge", "Ge", "Ge", "Ge", "Ge", "Ge", "Ge", "Ge", "Ge", "Sn", "Ge", "Ge", "Ge", "Ge", "Ge", "Ge", "Ge", "Ge", "Ge", "Ge", "Ge", "Ge", "Ge", "Sn", "Ge", "Ge", "Ge", "Ge", "Ge", "Ge", "Ge", "Ge", "Ge", "Ge", "Ge", "Ge", "Ge", "Ge", "Ge", "Ge", "Ge", "Sn"], "positions_A": [[-0.0, 11.266, 0.943], [-0.008, 1.249, 3.123], [2.034, 2.702, 3.14], [2.108, 4.097, 1.002], [-0.002, 11.083, 5.177], [-0.001, 1.298, 7.181], [2.033, 2.744, 7.118], [1.994, 4.296, 5.127], [7.998, 5.495, 1.139], [-0.001, 6.85, 3.257], [2.04, 8.294, 3.076], [2.018, 9.752, 0.979], [-0.0, 5.581, 5.211], [-0.001, 7.007, 7.103], [2.028, 8.271, 7.14], [2.105, 9.671, 5.225], [3.991, 11.318, 1.026], [3.998, 1.144, 3.302], [5.949, 2.722, 3.114], [5.879, 4.108, 0.956], [3.993, 11.075, 5.217], [3.993, 1.182, 7.093], [5.955, 2.744, 7.112], [5.993, 4.298, 5.119], [3.981, 5.523, 1.039], [3.995, 6.708, 3.093], [5.948, 8.295, 3.123], [5.968, 9.755, 1.049], [3.993, 5.567, 5.174], [3.993, 6.894, 7.183], [5.959, 8.267, 7.152], [5.881, 9.675, 5.254], [0.0, 11.111, 9.204], [-0.0, 1.259, 11.28], [2.035, 2.741, 11.285], [2.106, 4.16, 9.194], [-0.002, 11.107, 13.351], [-0.004, 1.273, 15.403], [2.028, 2.756, 15.345], [1.999, 4.264, 13.311], [7.99, 5.554, 9.206], [0.001, 6.831, 11.392], [2.036, 8.278, 11.265], [1.998, 9.585, 9.104], [0.0, 5.544, 13.349], [-0.0, 7.023, 15.243], [2.014, 8.354, 15.291], [2.102, 9.704, 13.357], [3.994, 11.112, 9.22], [3.994, 1.144, 11.4], [5.955, 2.74, 11.288], [5.882, 4.16, 9.193], [3.996, 11.097, 13.35], [4.002, 1.181, 15.271], [5.965, 2.778, 15.369], [5.992, 4.264, 13.316], [3.994, 5.542, 9.182], [3.993, 6.709, 11.249], [5.954, 8.272, 11.253], [5.991, 9.588, 9.105], [3.995, 5.545, 13.319], [3.998, 6.993, 15.271], [5.978, 8.359, 15.262], [5.887, 9.702, 13.333], [0.005, 0.011, 17.373], [0.021, 1.572, 19.302], [2.009, 3.002, 19.322], [2.003, 4.385, 17.336], [0.088, 0.25, 21.363], [0.018, 1.593, 23.405], [2.0, 3.012, 23.432], [2.019, 4.345, 21.367], [0.014, 5.788, 17.279], [0.023, 7.201, 19.27], [2.001, 8.646, 19.375], [1.994, 9.878, 17.27], [7.989, 5.704, 21.205], [0.014, 7.184, 23.335], [2.082, 8.719, 23.393], [2.024, 10.09, 21.365], [3.995, -0.008, 17.307], [3.978, 1.572, 19.219], [5.985, 2.966, 19.354], [5.991, 4.395, 17.381], [3.917, 0.289, 21.296], [3.982, 1.593, 23.376], [5.995, 2.989, 23.423], [5.973, 4.339, 21.374], [3.985, 5.782, 17.328], [3.98, 7.21, 19.324], [5.997, 8.559, 19.256], [6.002, 9.885, 17.222], [3.998, 5.796, 21.347], [3.974, 7.193, 23.395], [5.901, 8.639, 23.488], [5.979, 10.067, 21.35], [0.005, 0.158, 25.404], [0.016, 1.574, 27.415], [2.012, 2.985, 27.452], [2.012, 4.371, 25.457], [0.087, 0.239, 29.46], [0.019, 1.594, 31.477], [2.014, 2.987, 31.486], [2.017, 4.403, 29.462], [0.016, 5.73, 25.464], [0.018, 7.197, 27.396], [2.001, 8.646, 27.464], [2.014, 10.058, 25.442], [7.985, 5.754, 29.351], [0.016, 7.124, 31.527], [2.098, 8.617, 31.485], [2.025, 10.073, 29.49], [3.993, 0.18, 25.4], [3.981, 1.584, 27.393], [5.979, 2.962, 27.459], [5.979, 4.375, 25.455], [3.919, 0.263, 29.419], [3.976, 1.56, 31.472], [5.976, 2.952, 31.452], [5.97, 4.394, 29.453], [3.977, 5.8, 25.423], [3.984, 7.207, 27.431], [5.997, 8.573, 27.396], [5.979, 10.057, 25.454], [3.997, 5.843, 29.477], [3.958, 7.06, 31.619], [5.873, 8.53, 31.631], [5.977, 10.046, 29.534]]}, "run_times": ["r²SCAN+rVV10 relaxation of a strained layer in VASP, 2 runs (32 atoms): 849 to 1,454 s each on 16 vCPUs (AMD EPYC).", "r²SCAN and HSE06 levels of a strained layer in VASP, 2 runs (32 atoms): 1,204 to 3,406 s each on 16 vCPUs (AMD EPYC, Intel Xeon).", "r²SCAN levels of a strained layer, without and with spin–orbit coupling, in VASP, 2 runs (32 atoms): 408 to 785 s each on 16 vCPUs (AMD EPYC, Intel Xeon).", "r²SCAN relaxation of the superlattice in VASP (128 atoms): 3,228 s on 60 vCPUs (AMD EPYC)."]}